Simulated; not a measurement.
{"material": "amorphous Al₇₀Si₁₉B₁₁ oxynitride with 36% N", "family": "silicate glasses and oxynitrides", "design": {"base": "Al", "second": "B", "second_percent": 11, "third": "Si", "third_percent": 19, "fourth": null, "fourth_percent": 0, "nitrogen": 36}, "nominal_atomic_percent": {"Al": 29.77, "B": 4.68, "N": 20.69, "O": 36.79, "Si": 8.08}, "method": "The learned potential PET-MAD-S 1.6 cooled 6 melts of about 101 atoms (starting temperature 3700 to 4000 K) at 100 to 110 K/ps, with its pressure corrected to DFT's, to 45% of their starting temperature, and then to 300 K in a few ps. r²SCAN+rVV10 then relaxed each glass's atoms and volume at 0 K. Springs kept the hot anions from pairing. So fast a quench leaves more disorder than a real glass has, and the composition may really crystallise or unmix. VASP then calculated the cells in r²SCAN+rVV10 at one k-point, without spin. A cell counts as relaxed if no force is over 0.15 eV/Å. A learned potential proposes how the ions follow a strain or a field, and directions in which it slides are pinned. That can leave one cell's modulus a fifth too high. The moduli are Voigt's averages, an upper bound. Neighbours are counted within 1.32 times the cation's usual distance to its three nearest anions, and their means are over the cations. The mean bond length averages each kind of bond's median. The formation energy is from the elements' crystals and molecules, whose runs had their own cutoff and k-meshes, with no correction. The electrons' responses are plain r²SCAN's. The spectrum is of independent electrons on a finer mesh, with the empty bands raised by HSE06's shift. Tauc's line is fitted where α is 30,000 to 200,000 per cm, and no gap is given where it ends well below the cells' lowest transitions. The index is at 633 nm, from ε∞ in a finite field, with that spectrum's dispersion.", "check_against_measurements": {"summary": "Against measurements on dense films and bulk glasses of oxides and oxynitrides, this method's mean error, and its root-mean-square error in a change, were: density 1% low and 5% (45 cases); Young's modulus 18% low and 21% (29 cases); index 1% high and 3% (34 cases); dielectric constant κ 3% low and 37% (76 cases); Tauc gap 13% low and 23% (31 cases, and 1 with no value). Over amorphous materials of all sorts, they were 1% high and 2% for 50 bond lengths, and 1% high and 13% for 53 coordination numbers. No formation energy or thermal conductivity was compared.", "properties": {"density": {"bar": "met", "least_change_taken_as_resolved": "12%"}, "Young's modulus": {"bar": "missed, with an error in a change of 21% (23% among films), against a bar of 11% and 64% for predicting no change", "least_change_taken_as_resolved": "26%"}, "refractive index": {"bar": "missed, with an error in a change of 4.1% among films, against a bar of 3.5% and 19% for predicting no change", "least_change_taken_as_resolved": "7%"}, "dielectric constant κ": {"bar": "missed, with an error in a change of 37% (45% among films), against a bar of 15% and 90% for predicting no change", "least_change_taken_as_resolved": "57%"}, "Tauc gap": {"bar": "missed, with an error in a change of 23%, against a bar of 9% and 39% for predicting no change", "least_change_taken_as_resolved": "26%"}, "mean bond length": {"bar": "missed, with an error in a change of 2.7% among films, against a bar of 2% and 22% for predicting no change", "least_change_taken_as_resolved": "4%"}, "mean coordination number": {"bar": "missed, with an error in a change of 13% (15% among films), against a bar of 10% and 69% for predicting no change", "least_change_taken_as_resolved": "17%"}}}, "caution": "Some of these results are doubtful; see the notes after them.", "density_g_per_cm3": {"mean": 2.917, "standard_error": 0.034, "cells": 6}, "youngs_modulus_gpa": {"mean": 164.9, "standard_error": 8.328, "cells": 6}, "refractive_index": {"mean": 1.771, "standard_error": 0.009, "cells": 4}, "static_dielectric_constant": {"mean": 7.758, "standard_error": 0.158, "cells": 4}, "tauc_gap_ev": {"mean": 5.013, "standard_error": 0.056, "cells": 4}, "mean_coordination": {"mean": 4.117, "standard_error": 0.024, "cells": 6}, "mean_bond_length_angstrom": {"mean": 1.778, "standard_error": 0.002, "cells": 6}, "formation_energy_ev_per_atom": {"mean": -2.375, "standard_error": 0.014, "cells": 6}, "reuss_lower_bound_on_youngs_modulus_gpa": 153.12, "neighbours": {"Al": {"N": {"number": 1.561, "median_distance_angstrom": 1.886}, "O": {"number": 2.772, "median_distance_angstrom": 1.813}}, "B": {"N": {"number": 1.862, "median_distance_angstrom": 1.44}, "O": {"number": 1.069, "median_distance_angstrom": 1.412}}, "N": {"Al": {"number": 2.248, "median_distance_angstrom": 1.886}, "B": {"number": 0.432, "median_distance_angstrom": 1.44}, "Si": {"number": 0.8, "median_distance_angstrom": 1.711}}, "O": {"Al": {"number": 2.248, "median_distance_angstrom": 1.813}, "B": {"number": 0.14, "median_distance_angstrom": 1.412}, "Si": {"number": 0.419, "median_distance_angstrom": 1.655}}, "Si": {"N": {"number": 2.083, "median_distance_angstrom": 1.711}, "O": {"number": 1.938, "median_distance_angstrom": 1.655}}}, "spectrum": {"note": "Near and below the gap it includes the defect states that so fast a quench leaves.", "photon_energy_ev": [4.0, 4.5, 5.0, 5.5, 6.0, 6.5, 7.0, 7.5, 8.0], "epsilon_2": [0.0, 0.003, 0.037, 0.101, 0.287, 0.495, 0.836, 1.314, 1.685]}, "notes_on_the_results": {"known_limit": "Over the 6 cells of amorphous Al₇₀Si₁₉B₁₁ oxynitride with 36% N, 3 of the 29 B atoms have only two neighbours. The learned potential's fast quench often leaves such atoms, so boron's coordination here, and the properties that depend on it, needn't be a real glass's.", "remarks": ["HSE06's highest filled and lowest empty levels at Γ, which may be a defect's, lie 4.14, 4.68, 4.26, 4.21 eV apart in the cells. It puts the six levels on each side of the gap 0.93 eV further apart, on average, than r²SCAN does.", "Tauc's line is fitted to the cells' mean r²SCAN spectrum of independent electrons, raised by that much, where α is 30,000 to 200,000 cm⁻¹. α first reaches 10,000 cm⁻¹ at 5.25 eV and 100,000 cm⁻¹ at 6.75 eV.", "The cells' own indices are 1.773, 1.746, 1.781, 1.784, and those cells' mean density is 2.883 g/cm³."]}, "run_times": ["melt and quench on the learned potential PET-MAD-S 1.6 (with VASP's single points, to correct its pressure), 6 runs (99 to 101 atoms): 7,974 to 8,262 s each on 4 vCPUs (AMD EPYC).", "r²SCAN+rVV10 relaxation in VASP, 6 runs (99 to 101 atoms): 213 to 530 s each on 16 vCPUs (AMD EPYC, Intel Xeon).", "r²SCAN response to a field in VASP, 4 runs (99 to 101 atoms): 694 to 1,740 s each on 16 vCPUs (AMD EPYC, Intel Xeon).", "r²SCAN+rVV10 force constants in VASP, 4 runs (99 to 101 atoms): 460 to 544 s each on 16 vCPUs (AMD EPYC).", "r²SCAN+rVV10 elastic constants in VASP, 6 runs (99 to 101 atoms): 556 to 1,551 s each on 16 vCPUs (AMD EPYC).", "HSE06 levels in VASP, 4 runs (99 to 101 atoms): 102 to 287 s each on 16 vCPUs (AMD EPYC).", "r²SCAN optical spectrum in VASP, 4 runs (99 to 101 atoms): 373 to 823 s each on 16 vCPUs (AMD EPYC)."]}